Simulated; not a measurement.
{"reaction": "[Co(NH₃)₃(H₂O)₃]³⁺ + e⁻ ⇌ [Co(NH₃)₃(H₂O)₃]²⁺", "what": "Reduction of Co(III) with 3 × ammonia, at a net charge of +3, to Co(II), with no proton", "ligand": {"name": "ammonia", "as_a_neutral_molecule": "NH₃", "SMILES_without_its_movable_protons,_and_with_its_donors_numbered": "[NH3:1]"}, "about": "An equilibrium in water at 25 °C and infinite dilution, of the sort that decides what wet etches, cleans and polishes dissolve and keep in solution. A complex here has one central atom, and is given in its lowest form found, with whatever number of bound waters that has. Ions and ligands are crossed to fill series, so many of these species would really precipitate, polymerise or react further, or form too slowly to be seen, and none of that is considered.", "series": ["Reduction of M(III) with 3 × ammonia, at a net charge of +3, to M(II), with no proton", "Reduction of Co(III) with 3 × L, at a net charge of +3, to Co(II), with no proton", "Reduction of Co(III) with n × ammonia, at a net charge of +3, to Co(II), with no proton", "Reduction of Co(III) with 3 × ammonia, at a net charge of q, to Co(II), with no proton"], "method": {"solvent": "There are two models of the water, both inside a continuum. The fuller one gives each solute 12 explicit outer waters, beyond any that are bound to its centre. The other has no outer waters. The continuum has no hydrogen bonds, and hydrates small or highly charged ions too weakly, so without outer waters a reaction that neutralises charge is often too favourable by many powers of ten.", "structures": "The learned potential OrbMol-v2, with a cheap continuum and corrections from DFT, searched the number of bound waters, the donors, the protons' places, the shape and the conformation. The lowest forms were then relaxed in B3LYP-D4 by PySCF, in C-PCM water with SMD's radii, with def2-SVP on H to F, def2-TZVP on heavier atoms (less the main groups' f functions), and diffuse functions on N, chalcogens and halogens. They were ranked by their free energy in ωB97M-V, the main method, less 8 kJ/mol for each bound water, which is our estimate of its gain from outer waters. The lowest was given outer waters, as were any close second and any likely form with one or two more bound waters, which may last only among outer ones. The lowest of those was then taken, by that method and the potential's vibrations, or by DFT's own where those were in doubt. It's used in every method. The model with no outer waters uses the form from which that cluster was begun, which needn't be its own lowest. Except under its clusters, a species is described below as it is with no outer waters.", "outer_waters": "The learned potential searched about 250 arrangements of the outer waters on that form, and B3LYP-D4 relaxed the whole of the likeliest cluster in which the solute keeps its protons and ligands. Its vibrations are from one-sided differences of DFT's forces, less the potential's estimate of their anharmonic error. A solute X has the chemical potential of X(H₂O)₁₂, less that of (H₂O)₁₂ at a twelfth of the liquid's concentration. One minimum so stands for the liquid's many arrangements. Bound waters may come off as it relaxes, which leaves more than 12 outer ones, and those further ones are subtracted at water's own chemical potential. The solute's conformation isn't searched again among the waters, so it may keep an inner hydrogen bond that they would really open. A free ligand, or an ion with only water's ligands, usually has the mean of two or three independent searches. Any CCSD(T) value with outer waters is ωB97M-V's, plus what CCSD(T) changes in the reaction without them, in which each proton is for this counted as H₃O⁺ less H₂O. There is none if a species has another form among the waters.", "free_energies": "All methods share the terms for nuclear motion: a rigid rotor with B3LYP-D4's unscaled harmonic vibrations, from differences of its forces, with Grimme's free-rotor entropy for modes under about 100 cm⁻¹. Small imaginary wavenumbers, which waters' nearly free turns often give, count as real. The terms include the spin's multiplicity and the symmetry number, which for a complex and its clusters is that of its donors on the nearest ideal polyhedron, halved if it's chiral and its ligand isn't. A linear complex has the whole molecule's, if that is larger. Other forms, conformers and orbital degeneracy aren't counted. Solutes are at 1 mol/L, and water is the pure liquid.", "stand_ins": "So it searched again, with a closed-shell element standing in for the centre, for the forms of [Co(NH₃)₃(H₂O)₃]³⁺. DFT relaxed both results with the real element, and the second was taken if it was clearly lower or a new form.", "energies": "Final energies are single points by PySCF, in the def2-TZVPD basis with density fitting, in SMD's continuum of water at 25 °C, with SMD18's radii for Br and I and at least 2 Å for each metal. Elements past Kr have def2's scalar-relativistic core potentials, and there is no other relativity, no spin–orbit coupling and no counterpoise correction. The second continuum is C-PCM, with 1.2 times the van der Waals radii (1.32 Å for H, and at least 2.4 Å for metals) and no surface tensions. The values in a vacuum are on the same structures. There most ions with two or more negative charges don't bind their last electrons, which only the basis holds in. Open shells are unrestricted. Several fillings of the centre's open shell were tried where its levels lie close. ", "water": "With outer waters, a water molecule's chemical potential is the step from (H₂O)₁₂ to (H₂O)₁₃, by the means of about 16 searches of each. Without them, it's that of one molecule in the continuum, at 55.34 mol/L.", "protons": "With outer waters, the proton's chemical potential is calculated, as the step from (H₂O)₁₂ to H⁺(H₂O)₁₂. Without them it isn't calculated: its hydration free energy is −1112.5 kJ/mol, which Tissandier and colleagues derived from measurements (as given by Kelly, Cramer and Truhlar, J. Phys. Chem. B 111, 408).", "electrons": "The electron is at the standard hydrogen electrode, with H₂ gas at 1 bar calculated in the same method.", "properties": "Charges, spins and Wiberg's bond orders are of ωB97M-V's orbitals in SMD, in intrinsic atomic orbitals that are built on the free atoms' Hartree–Fock orbitals. The frontier levels are that calculation's too, where the lowest empty one is often a diffuse state, and the dipole is about the centre of mass.", "tests": "Of 464 species that were searched again with twice the starts, 13 came out over 14 kJ/mol lower with outer waters, which is 2.5 powers of ten in a constant, and 13 as much higher. The largest fall was 25 kJ/mol. Of 925 searches of outer waters on ions that had several, 1 ended over 25 kJ/mol above their middle one, or the lower of two. Such a stray is left out, but wouldn't be noticed in a complex with a ligand, which nearly always has only one. In 189 reactions with no outer waters, ωB97M-V/def2-QZVPPD was 2.9 kJ/mol from the main method on average (4.2% of their free energies' mean size). In 189 reactions with no outer waters, ωB97M-V by Psi4 was 0.9 kJ/mol from the main method on average (1.3% of their free energies' mean size).", "runs": "The runs below include those on rival forms, whose warnings needn't apply to the forms that are used."}, "results": [{"model": "with 12 outer waters", "equation": "[Co(NH₃)₃(H₂O)₃]³⁺ + e⁻ ⇌ [Co(NH₃)₃(H₂O)₃]²⁺", "known_error": "Against 76 potentials that were measured, or follow from measured constants, ωB97M-V's values with 12 outer waters were 0.20 V off on average (34% of their mean size), with a mean error of +0.12. The other methods' average misses were: PBE0-D3(BJ) 0.19, r²SCAN-D4 0.31, CCSD(T) 0.08 (on 12). Between like-charged cases that differ only in the ion or the ligand, the 104 changes were off by 35% of their measured mean size, and 96% of the 83 of 0.2 V or more had the right sign. Within one oxidation state, the 46 changes were off by 14% of their measured mean size, and 100% of the 35 of 0.2 V or more had the right sign. The check of ωB97M-V, whose marks were 0.3 V, 50% and 85%, was passed. For the 11 with this case's charges, the mean error was +0.10, with a standard deviation of 0.11. For the 7 with this ion, the mean error was +0.07, with a standard deviation of 0.13. For the 5 with this ligand, the mean error was +0.09, with a standard deviation of 0.03.", "scatter": "Independent searches of one solute's outer waters scatter by about 6 kJ/mol, which here is a standard deviation of about 0.08 in the value.", "standard potential against the hydrogen electrode, in V": {"ωB97M-V": 1.08, "PBE0-D3(BJ)": 1.25, "r²SCAN-D4": 0.4}, "agreement": "The 3 methods agree in sign, and span 0.85, or 79% of ωB97M-V's value. They share the structures and the model of the water, whose errors aren't in that spread."}, {"model": "with no outer waters", "equation": "[Co(NH₃)₃(H₂O)₃]³⁺ + e⁻ ⇌ [Co(NH₃)₃(H₂O)₃]²⁺", "known_error": "Against 76 potentials that were measured, or follow from measured constants, ωB97M-V's values with no outer waters were 0.47 V off on average (83% of their mean size), with a mean error of +0.43. The other methods' average misses were: PBE0-D3(BJ) 0.36, r²SCAN-D4 0.27, LC-ωPBE-D3(BJ) 0.44, CCSD(T) 0.29 (on 12). Between like-charged cases that differ only in the ion or the ligand, the 104 changes were off by 29% of their measured mean size, and 99% of the 83 of 0.2 V or more had the right sign. Within one oxidation state, the 46 changes were off by 18% of their measured mean size, and 100% of the 35 of 0.2 V or more had the right sign. The check of ωB97M-V, whose marks were 0.3 V, 50% and 85%, was missed. For the 11 with this case's charges, the mean error was +0.71, with a standard deviation of 0.29. For the 7 with this ion, the mean error was +0.54, with a standard deviation of 0.31. For the 5 with this ligand, the mean error was +0.44, with a standard deviation of 0.12.", "standard potential against the hydrogen electrode, in V": {"ωB97M-V": 1.58, "PBE0-D3(BJ)": 1.56, "r²SCAN-D4": 0.74, "LC-ωPBE-D3(BJ)": 1.31}, "agreement": "The 4 methods agree in sign, and span 0.84, or 53% of ωB97M-V's value. They share the structures and the model of the water, whose errors aren't in that spread.", "in_another_continuum": {"ωB97M-V in C-PCM": 2.06}}], "free_energy's_parts_kJ_per_mol, with H₂ as the reductant": {"ωB97M-V energy in a vacuum": -79.0, "ωB97M-V SMD solvation": 1104.2, "the protons' cited hydration": -1112.5, "B3LYP-D4 nuclear motion, with spin and symmetry": -65.4, "total with no outer waters": -152.8, "ωB97M-V change to the model with outer waters": 49.0, "total with 12 outer waters": -103.8}, "species": [{"species": "[Co(NH₃)₃(H₂O)₃]³⁺", "spin": "singlet", "spins_tried": ["singlet", "quintet"], "coordination_number": 6, "shape": "octahedral", "opposite_each_other": ["H₂O and NH₃", "H₂O and NH₃", "H₂O and NH₃"], "bonds_to_the_centre": [{"donor": "NH₃", "B3LYP-D4_lengths_Å": [1.924, 1.925, 1.926], "ωB97M-V_bond_orders": [0.5, 0.5, 0.5]}, {"donor": "H₂O", "B3LYP-D4_lengths_Å": [1.973, 1.974, 1.975], "ωB97M-V_bond_orders": [0.27, 0.27, 0.27]}], "ωB97M-V_charges_e": {"Co": 1.39, "NH₃, on average": 0.35, "H₂O, on average": 0.19}, "most_positive_proton": {"on": "O", "ωB97M-V_charge_e": 0.451, "B3LYP-D4_bond_length_Å": 0.974}, "ωB97M-V_levels_eV": {"highest filled": -12.778, "lowest empty": -0.597}, "ωB97M-V_dipole_D": 1.31, "ωB97M-V_SMD_solvation_energy_kJ_per_mol": -1941.8, "B3LYP-D4_zero_point_energy_kJ_per_mol": 522.8, "symmetry_number": 3, "searched": {"relaxations by the learned potential": 1056, "constitutions ranked by DFT": 27, "forms that DFT began to relax": 37}, "other_forms": [{"form": "[Co(NH₃)₃(H₂O)₃]³⁺", "spin": "singlet", "shape": "octahedral", "donors": {"NH₃": 3, "H₂O": 3}, "free_energy_above_it_with_no_outer_waters_kJ_per_mol": {"ωB97M-V": 5.9, "PBE0-D3(BJ)": 5.8, "r²SCAN-D4": 5.4, "LC-ωPBE-D3(BJ)": 6.0}}], "B3LYP-D4_harmonic_wavenumbers_cm⁻¹": "40 68 83 102 124 174 209 227 239 263 275 286 294 303 327 398 405 436 516 518 529 559 596 651 765 789 804 809 825 830 860 869 892 1319 1325 1347 1574 1575 1577 1585 1589 1591 1625 1632 1636 3425 3426 3430 3533 3533 3534 3537 3539 3540 3708 3710 3712 3775 3777 3779", "B3LYP-D4_atoms_Å": "Co 0.000 0.000 0.000; N -0.540 0.752 1.687; H -1.380 1.331 1.580; H -0.745 0.050 2.406; H 0.208 1.354 2.048; N -1.531 -1.168 0.005; H -1.742 -1.565 0.927; H -1.399 -1.957 -0.638; H -2.360 -0.651 -0.306; N 1.053 -1.337 0.900; H 0.547 -1.835 1.640; H 1.886 -0.923 1.332; H 1.371 -2.035 0.220; O 0.596 -0.754 -1.725; O -1.090 1.349 -0.941; O 1.559 1.212 0.005; H -0.095 -0.949 -2.385; H 1.243 -0.190 -2.187; H -0.952 2.278 -0.679; H -0.974 1.331 -1.908; H 2.397 0.826 -0.307; H 1.433 2.021 -0.523", "its_clusters_with_outer_waters": [{"hydrogen_bonds_given_to_the_outer_waters": 10, "hydrogen_bonds_taken_from_them": 1, "ωB97M-V_charge_on_them_e": 0.64, "B3LYP-D4_bonds_to_the_centre_Å": {"NH₃": [1.934, 1.935, 1.94], "H₂O": [1.958, 1.961, 1.972]}, "ωB97M-V_chemical_potential_less_that_with_no_outer_waters_kJ_per_mol": -47.4}], "the_first_cluster's_B3LYP-D4_atoms_Å": "Co 0.000 0.000 0.000; N -0.414 0.538 1.818; H -1.236 1.150 1.861; H -0.576 -0.278 2.426; H 0.368 1.068 2.211; N -1.184 -1.520 0.180; H -1.135 -1.924 1.128; H -0.974 -2.261 -0.494; H -2.150 -1.226 0.017; N 1.480 -1.073 0.631; H 1.509 -1.195 1.646; H 2.369 -0.646 0.356; H 1.451 -2.016 0.209; O 0.487 -0.568 -1.810; O -1.505 1.032 -0.747; O 1.184 1.551 -0.196; H -0.256 -0.919 -2.376; H 0.929 0.152 -2.325; H -1.889 1.689 -0.099; H -1.225 1.588 -1.531; H 1.916 1.627 0.488; H 0.713 2.427 -0.193; O -0.766 2.670 -2.725; H 0.095 2.337 -3.066; H -1.335 2.820 -3.495; O -3.561 -0.252 -2.201; H -2.969 0.238 -1.591; H -4.171 -0.741 -1.628; O -0.697 -2.165 3.013; H -0.081 -2.921 2.836; H -1.395 -2.523 3.581; O -2.231 2.862 1.034; H -1.564 3.485 0.666; H -3.091 3.297 0.931; O -1.496 -1.660 -3.216; H -2.330 -1.207 -2.920; H -1.476 -1.592 -4.183; O 4.824 -0.315 0.702; H 4.750 -0.511 -0.246; H 4.699 -1.172 1.139; O 1.701 1.534 -3.019; H 2.095 1.843 -2.183; H 2.417 1.511 -3.672; O 1.313 -3.822 -0.375; H 2.052 -4.279 -0.803; H 0.535 -3.940 -0.976; O 0.966 -4.212 2.327; H 1.114 -4.121 1.355; H 1.850 -4.164 2.723; O -0.863 -4.040 -1.996; H -1.158 -3.236 -2.487; H -1.671 -4.440 -1.639; O 3.165 1.719 1.525; H 3.776 0.980 1.282; H 2.897 1.538 2.439; O -0.128 3.923 -0.363; H -0.394 3.762 -1.297; H 0.386 4.745 -0.362"}, {"species": "[Co(NH₃)₃(H₂O)₃]²⁺", "spin": "quartet", "spins_tried": ["quartet", "doublet"], "ωB97M-V_⟨S²⟩": 3.755, "coordination_number": 6, "shape": "octahedral", "opposite_each_other": ["H₂O and NH₃", "H₂O and NH₃", "H₂O and NH₃"], "bonds_to_the_centre": [{"donor": "NH₃", "B3LYP-D4_lengths_Å": [2.138, 2.14, 2.152], "ωB97M-V_bond_orders": [0.21, 0.21, 0.21]}, {"donor": "H₂O", "B3LYP-D4_lengths_Å": [2.178, 2.195, 2.198], "ωB97M-V_bond_orders": [0.14, 0.13, 0.13]}], "ωB97M-V_charges_e": {"Co": 1.39, "NH₃, on average": 0.12, "H₂O, on average": 0.08}, "ωB97M-V_spin_on_the_centre": 2.78, "most_positive_proton": {"on": "O", "ωB97M-V_charge_e": 0.431, "B3LYP-D4_bond_length_Å": 0.971}, "ωB97M-V_levels_eV": {"highest filled": -9.935, "lowest empty": 0.504}, "ωB97M-V_dipole_D": 3.52, "ωB97M-V_SMD_solvation_energy_kJ_per_mol": -837.7, "B3LYP-D4_zero_point_energy_kJ_per_mol": 490.8, "symmetry_number": 3, "searched": {"relaxations by the learned potential": 1056, "constitutions ranked by DFT": 32, "forms that DFT began to relax": 37}, "other_forms": [{"form": "[Co(NH₃)₃(H₂O)₂]²⁺", "spin": "quartet", "shape": "trigonal bipyramidal", "donors": {"NH₃": 3, "H₂O": 2}, "free_energy_above_it_with_no_outer_waters_kJ_per_mol": {"ωB97M-V": 8.3, "PBE0-D3(BJ)": 2.9, "r²SCAN-D4": 6.2, "LC-ωPBE-D3(BJ)": 0.7}}, {"form": "[Co(NH₃)₃(H₂O)₃]²⁺", "spin": "doublet", "shape": "octahedral", "donors": {"NH₃": 3, "H₂O": 3}, "free_energy_above_it_with_no_outer_waters_kJ_per_mol": {"ωB97M-V": 36.2, "PBE0-D3(BJ)": 46.4, "r²SCAN-D4": 18.7, "LC-ωPBE-D3(BJ)": 23.2}}], "B3LYP-D4_harmonic_wavenumbers_cm⁻¹": "30i 63 83 87 101 102 115 131 135 141 145 154 158 166 172 224 229 297 328 343 361 375 403 404 505 511 523 545 546 564 571 583 583 1194 1197 1200 1582 1586 1586 1587 1588 1590 1591 1592 1594 3450 3451 3452 3560 3560 3562 3564 3564 3565 3755 3755 3756 3832 3832 3833", "B3LYP-D4_atoms_Å": "Co 0.000 0.000 0.000; N -1.813 1.016 -0.511; H -2.238 1.489 0.290; H -1.664 1.735 -1.225; H -2.523 0.381 -0.886; N -1.051 -1.810 0.499; H -1.306 -2.356 -0.327; H -0.489 -2.428 1.090; H -1.920 -1.633 1.010; N 0.412 -0.640 -1.998; H 0.525 0.152 -2.637; H 1.277 -1.185 -2.060; H -0.330 -1.224 -2.391; O 1.195 1.812 -0.176; O -0.196 0.606 2.101; O 1.938 -0.865 0.573; H 0.707 2.637 -0.332; H -1.101 0.769 2.412; H 2.181 -0.705 1.499; H 2.008 -1.826 0.456; H 0.298 1.411 2.324; H 1.891 1.795 -0.851", "forms_compared_with_outer_waters": {"about": "Each is from its own search, and as DFT left it. Their free energies are by ωB97M-V and the learned potential's vibrations, and are unsure by about 10 kJ/mol. ", "forms": [{"form": "[Co(NH₃)₃(H₂O)₃]²⁺", "spin": "quartet", "shape": "octahedral", "donors": {"NH₃": 3, "H₂O": 3}, "free_energy_kJ_per_mol": 0}, {"form": "[Co(NH₃)₃(H₂O)₃]²⁺", "spin": "doublet", "shape": "octahedral", "donors": {"NH₃": 3, "H₂O": 3}, "free_energy_kJ_per_mol": 35}]}, "its_clusters_with_outer_waters": [{"hydrogen_bonds_given_to_the_outer_waters": 9, "hydrogen_bonds_taken_from_them": 3, "ωB97M-V_charge_on_them_e": 0.31, "B3LYP-D4_bonds_to_the_centre_Å": {"NH₃": [2.155, 2.159, 2.162], "H₂O": [2.164, 2.18, 2.211]}, "ωB97M-V_chemical_potential_less_that_with_no_outer_waters_kJ_per_mol": -5.4}], "the_first_cluster's_B3LYP-D4_atoms_Å": "Co 0.000 0.000 0.000; N -1.594 1.445 -0.114; H -2.331 1.260 0.570; H -1.245 2.388 0.081; H -2.048 1.479 -1.030; N -1.403 -1.585 0.440; H -2.089 -1.706 -0.308; H -0.953 -2.493 0.571; H -1.927 -1.378 1.296; N 0.004 -0.527 -2.093; H -0.906 -0.416 -2.545; H 0.672 0.034 -2.628; H 0.276 -1.504 -2.220; O 1.480 1.558 -0.259; O 0.095 0.390 2.175; O 1.699 -1.358 0.156; H 1.110 2.455 -0.066; H -0.810 0.270 2.575; H 2.007 -1.469 1.084; H 1.512 -2.261 -0.212; H 0.427 1.270 2.466; H 1.867 1.587 -1.171; O 2.306 -1.041 2.789; H 2.365 -1.620 3.563; H 1.413 -0.618 2.808; O 3.434 1.292 1.687; H 3.197 0.460 2.150; H 2.788 1.343 0.942; O 1.375 2.742 2.915; H 2.247 2.366 2.654; H 1.461 3.021 3.839; O 0.325 3.858 0.646; H 0.706 4.716 0.408; H 0.676 3.652 1.543; O 2.575 1.302 -2.720; H 3.197 1.981 -3.020; H 3.134 0.552 -2.389; O 5.611 0.366 0.239; H 4.900 0.773 0.793; H 6.109 1.115 -0.123; O -3.980 2.078 2.365; H -4.510 1.948 1.562; H -3.441 2.862 2.174; O 3.520 -3.230 -2.709; H 4.264 -3.828 -2.540; H 3.779 -2.368 -2.299; O 3.812 -0.784 -1.513; H 3.075 -0.940 -0.873; H 4.544 -0.418 -0.960; O -2.629 -0.505 5.798; H -2.660 -1.448 6.025; H -1.869 -0.163 6.295; O -2.373 -0.088 3.056; H -2.965 0.664 2.825; H -2.475 -0.225 4.025; O 1.279 -3.656 -1.177; H 2.090 -3.616 -1.744; H 1.340 -4.496 -0.699"}], "run_times": ["a search by a learned potential (OrbMol-v2, with a cheap continuum), with single points by B3LYP-D4 in C-PCM water in PySCF, 8 runs (3 to 25 atoms): 18 to 383 s each on 8 vCPUs (AMD EPYC, Intel Xeon).", "relaxation of the likeliest forms by B3LYP-D4 in C-PCM water, in PySCF, 10 runs (16 to 25 atoms): 183 to 2,624 s each on 8 vCPUs (AMD EPYC, Intel Xeon).", "a search by a learned potential (OrbMol-v2, with a cheap continuum), with single points and forces by B3LYP-D4 in C-PCM water in PySCF, 4 runs (22 to 25 atoms): 245 to 508 s each on 8 vCPUs (AMD EPYC).", "a search by a learned potential (OrbMol-v2, with a cheap continuum and a closed-shell stand-in for the centre), with single points and forces by B3LYP-D4 in C-PCM water in PySCF (22 atoms): 436 s on 8 vCPUs (AMD EPYC).", "relaxation of the likeliest forms by B3LYP-D4 in C-PCM water, in PySCF (3 atoms): 17 s on 4 vCPUs (AMD EPYC).", "vibrations by B3LYP-D4 in C-PCM water, in PySCF, 2 runs (2 to 3 atoms): 5 to 7 s each on 4 vCPUs (AMD EPYC).", "def2-TZVPD single points in PySCF, in four functionals in SMD water, and in ωB97M-V also in C-PCM and a vacuum, 17 runs (2 to 22 atoms): 5 to 805 s each on 4 vCPUs (AMD EPYC, Intel Xeon).", "vibrations by B3LYP-D4 in C-PCM water, in PySCF, 5 runs (19 to 22 atoms): 279 to 540 s each on 16 vCPUs (AMD EPYC, Intel Xeon).", "a search of outer waters by a learned potential (OrbMol-v2, with a cheap continuum), 4 runs (58 atoms): 634 to 1,129 s each on 32 vCPUs (AMD EPYC, Intel Xeon).", "relaxation with outer waters by B3LYP-D4 in C-PCM water, in PySCF, 4 runs (58 atoms): 1,083 to 1,858 s each on 16 vCPUs (AMD EPYC, Intel Xeon).", "def2-TZVPD single points in PySCF, in three functionals in SMD water, 4 runs (58 atoms): 1,265 to 1,958 s each on 16 vCPUs (AMD EPYC, Intel Xeon).", "vibrations with outer waters by B3LYP-D4 in C-PCM water, in PySCF, 5 runs (58 atoms): 1,993 to 3,018 s each on 32 vCPUs (AMD EPYC, Intel Xeon).", "relaxation by B3LYP-D4 in C-PCM water, in PySCF (2 atoms): 17 s on 4 vCPUs (AMD EPYC)."]}